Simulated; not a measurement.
{"material": "amorphous In₅₅Ga₃₇W₈ oxide", "family": "amorphous oxide semiconductors", "design": {"base": "In", "second": "W", "second_percent": 8, "third": "Ga", "third_percent": 37, "fourth": null, "fourth_percent": 0}, "nominal_atomic_percent": {"Ga": 14.12, "In": 20.99, "O": 61.83, "W": 3.05}, "method": "One cell of this glass, which learned potentials quenched from the melt and DFT then relaxed. One cell's values scatter about the glass's. Springs kept the hot anions from pairing. So fast a quench leaves more disorder than a real glass has, and the composition may really crystallise or unmix. VASP then calculated the cells in r²SCAN+rVV10 at one k-point, without spin. A cell counts as relaxed if no force is over 0.15 eV/Å. A learned potential proposes how the ions follow a strain or a field, and directions in which it slides are pinned. That can leave one cell's modulus a fifth too high. The moduli are Voigt's averages, an upper bound. Neighbours are counted within 1.32 times the cation's usual distance to its three nearest anions, and their means are over the cations. The mean bond length averages each kind of bond's median. The formation energy is from the elements' crystals and molecules, whose runs had their own cutoff and k-meshes, with no correction. The electrons' responses are plain r²SCAN's. ε∞ is from our DFT code, by perturbation theory on a 3×3×3 mesh, with the cells as VASP had relaxed them. The ions' part of κ is VASP's, with Born charges from a finite field at one k-point. The spectrum is VASP's, of independent electrons on a 3×3×3 mesh, with the empty bands raised by HSE06's shift. Tauc's line is fitted where α is 30,000 to 200,000 per cm, and no gap is given where it ends well below the cells' lowest transitions. The index is at 633 nm, from our DFT code's ε∞, with that spectrum's dispersion.", "check_against_measurements": {"summary": "Against measurements on dense films and bulk glasses of oxides and oxynitrides, this method's mean error, and its root-mean-square error in a change, were: density 1% low and 5% (45 cases); Young's modulus 18% low and 21% (29 cases); index 1% high and 3% (34 cases); dielectric constant κ 3% low and 37% (76 cases); Tauc gap 13% low and 23% (31 cases, and 1 with no value). Over amorphous materials of all sorts, they were 1% high and 2% for 50 bond lengths, and 1% high and 13% for 53 coordination numbers. No formation energy or thermal conductivity was compared. Those cases had ε∞ from VASP's finite field at one k-point, so the index and κ with our DFT code's ε∞ haven't been compared with measurements.", "properties": {"density": {"bar": "met", "least_change_taken_as_resolved": "12%"}, "Young's modulus": {"bar": "missed, with an error in a change of 21% (23% among films), against a bar of 11% and 64% for predicting no change", "least_change_taken_as_resolved": "26%"}, "refractive index": {"bar": "missed, with an error in a change of 4.1% among films, against a bar of 3.5% and 19% for predicting no change", "least_change_taken_as_resolved": "7%"}, "dielectric constant κ": {"bar": "missed, with an error in a change of 37% (45% among films), against a bar of 15% and 90% for predicting no change", "least_change_taken_as_resolved": "57%"}, "mean bond length": {"bar": "missed, with an error in a change of 2.7% among films, against a bar of 2% and 22% for predicting no change", "least_change_taken_as_resolved": "4%"}, "mean coordination number": {"bar": "missed, with an error in a change of 13% (15% among films), against a bar of 10% and 69% for predicting no change", "least_change_taken_as_resolved": "17%"}}}, "atoms_in_the_cell": {"Ga": 14, "In": 22, "O": 63, "W": 3}, "density_g_per_cm3": 6.674, "youngs_modulus_gpa": 116.678, "mean_coordination": 5.359, "mean_bond_length_angstrom": 2.063, "formation_energy_ev_per_atom": -1.928, "static_dielectric_constant": 15.63, "refractive_index": 2.129, "tauc_gap_ev": 3.025, "bulk_modulus_gpa": 121.893, "shear_modulus_gpa": 43.522, "electronic_dielectric_constant": 4.323, "hse06_gap_between_levels_at_gamma_ev": 2.905, "failures": [], "structure_from_the_learned_potential": {"cubic_cell_side_angstrom": 10.827, "positions_angstrom": {"Ga": [[5.82, 9.396, 2.485], [5.204, 4.163, 0.21], [5.636, 1.209, 5.466], [3.187, 3.757, 4.311], [10.455, 4.472, 10.331], [7.592, 2.898, 9.397], [0.182, 7.849, 0.548], [1.763, 3.791, 7.505], [8.833, 5.595, 3.622], [3.004, 0.742, 7.597], [2.19, 0.657, 4.866], [7.904, 1.002, 7.238], [4.654, 7.744, 10.804], [0.645, 6.827, 8.412]], "In": [[8.561, 0.383, 3.848], [10.46, 0.533, 1.142], [0.058, 8.697, 3.572], [0.455, 3.15, 2.92], [0.9, 5.96, 5.104], [2.415, 2.34, 10.476], [10.635, 1.541, 8.571], [2.06, 5.563, 1.364], [4.757, 3.622, 7.665], [3.185, 8.48, 4.851], [8.056, 3.565, 1.795], [6.38, 4.703, 5.189], [2.651, 10.412, 1.651], [2.229, 9.421, 9.433], [7.759, 6.769, 0.544], [10.809, 9.399, 6.753], [5.542, 0.113, 10.156], [7.959, 8.19, 4.966], [9.538, 3.34, 6.042], [5.862, 9.173, 7.677], [8.976, 9.647, 9.524], [5.271, 6.348, 2.707]], "O": [[0.531, 4.163, 1.116], [6.794, 1.308, 8.915], [4.8, 7.461, 8.98], [3.019, 6.428, 5.835], [6.21, 2.682, 1.108], [0.758, 5.379, 7.14], [1.955, 4.892, 3.45], [9.543, 0.716, 10.209], [4.103, 1.212, 0.522], [9.847, 7.34, 7.37], [6.047, 2.841, 6.237], [4.367, 10.718, 2.839], [8.76, 2.626, 7.951], [7.14, 9.613, 3.735], [5.988, 3.904, 9.38], [9.565, 9.618, 5.108], [8.97, 5.573, 1.763], [7.067, 6.503, 4.031], [1.76, 2.272, 4.222], [4.71, 4.836, 3.994], [10.334, 4.432, 4.437], [3.413, 4.021, 0.39], [2.328, 7.654, 8.211], [0.492, 2.549, 6.846], [3.134, 3.686, 6.142], [4.589, 8.193, 3.388], [3.224, 2.437, 8.391], [1.051, 9.534, 0.513], [4.165, 10.409, 8.496], [1.651, 10.717, 6.498], [8.585, 1.578, 5.531], [6.339, 1.427, 3.712], [7.392, 7.748, 6.926], [6.125, 7.976, 1.179], [9.719, 7.012, 4.374], [7.347, 6.585, 9.294], [4.024, 2.577, 2.951], [3.865, 0.802, 5.761], [1.149, 8.08, 5.315], [3.79, 9.365, 0.119], [9.474, 2.01, 2.485], [0.863, 7.291, 2.156], [9.245, 8.18, 0.169], [3.818, 6.567, 1.094], [9.757, 10.055, 2.505], [8.781, 3.52, 10.663], [9.362, 10.713, 7.713], [0.209, 8.861, 8.83], [0.819, 3.357, 9.372], [7.835, 3.993, 3.831], [6.332, 5.253, 1.165], [1.957, 10.022, 3.684], [1.682, 0.617, 9.156], [0.67, 6.341, 10.279], [5.402, 5.615, 6.944], [6.581, 10.768, 6.433], [8.121, 5.029, 6.554], [9.522, 5.322, 8.879], [4.451, 8.309, 6.495], [3.186, 5.165, 8.331], [1.485, 1.411, 1.382], [6.349, 0.031, 1.329], [6.89, 9.441, 9.441]], "W": [[3.889, 6.618, 7.449], [5.215, 1.499, 2.208], [8.378, 6.32, 7.845]]}}, "structure_relaxed_by_dft": {"cubic_cell_side_angstrom": 10.799, "positions_angstrom": {"Ga": [[5.799, 9.357, 2.482], [5.17, 4.181, 0.227], [5.608, 1.187, 5.445], [3.17, 3.754, 4.284], [10.385, 4.435, 10.298], [7.541, 2.873, 9.357], [0.216, 7.865, 0.585], [1.761, 3.757, 7.465], [8.812, 5.584, 3.628], [2.977, 0.716, 7.596], [2.138, 0.684, 4.884], [7.888, 0.992, 7.197], [4.677, 7.71, 10.764], [0.591, 6.726, 8.439]], "In": [[8.521, 0.402, 3.826], [10.418, 0.561, 1.14], [0.062, 8.724, 3.568], [0.453, 3.166, 2.874], [0.896, 5.969, 5.054], [2.384, 2.336, 10.447], [10.604, 1.5, 8.535], [2.064, 5.59, 1.309], [4.734, 3.608, 7.649], [3.169, 8.504, 4.82], [8.004, 3.569, 1.796], [6.367, 4.673, 5.205], [2.638, 10.425, 1.645], [2.19, 9.338, 9.421], [7.772, 6.725, 0.548], [10.777, 9.327, 6.755], [5.52, 0.095, 10.139], [7.964, 8.193, 4.961], [9.57, 3.324, 6.018], [5.807, 9.164, 7.667], [8.936, 9.624, 9.543], [5.278, 6.323, 2.723]], "O": [[0.524, 4.172, 1.074], [6.756, 1.277, 8.864], [4.785, 7.444, 8.927], [3.022, 6.39, 5.771], [6.189, 2.644, 1.069], [0.739, 5.319, 7.065], [1.949, 4.895, 3.404], [9.478, 0.742, 10.187], [4.063, 1.18, 0.527], [9.817, 7.327, 7.176], [6.041, 2.805, 6.237], [4.357, 10.685, 2.844], [8.752, 2.627, 7.931], [7.111, 9.592, 3.739], [5.934, 3.876, 9.362], [9.546, 9.632, 5.1], [8.983, 5.546, 1.775], [7.049, 6.491, 4.076], [1.728, 2.29, 4.208], [4.719, 4.795, 3.979], [10.309, 4.434, 4.412], [3.381, 3.993, 0.403], [2.277, 7.632, 8.099], [0.525, 2.469, 6.804], [3.144, 3.647, 6.117], [4.553, 8.16, 3.361], [3.197, 2.42, 8.378], [1.025, 9.579, 0.53], [4.142, 10.36, 8.492], [1.624, 10.663, 6.502], [8.592, 1.579, 5.509], [6.338, 1.422, 3.695], [7.35, 7.739, 6.941], [6.146, 7.946, 1.181], [9.699, 7.029, 4.331], [7.346, 6.421, 9.284], [4.001, 2.564, 2.933], [3.837, 0.772, 5.749], [1.16, 8.076, 5.298], [3.752, 9.301, 0.135], [9.426, 2.035, 2.461], [0.924, 7.332, 2.208], [9.231, 8.156, 0.215], [3.904, 6.468, 1.059], [9.704, 10.052, 2.492], [8.703, 3.576, 10.603], [9.323, 10.652, 7.709], [0.153, 8.763, 8.844], [0.784, 3.343, 9.318], [7.808, 3.976, 3.85], [6.365, 5.2, 1.204], [1.931, 10.04, 3.671], [1.661, 0.575, 9.154], [0.962, 6.466, 10.356], [5.382, 5.593, 6.921], [6.568, 10.704, 6.39], [8.146, 5.002, 6.625], [9.744, 5.656, 8.982], [4.434, 8.29, 6.447], [3.145, 5.149, 8.294], [1.461, 1.462, 1.404], [6.338, 0.022, 1.321], [6.86, 9.371, 9.44]], "W": [[3.838, 6.603, 7.4], [5.204, 1.489, 2.198], [8.354, 6.378, 7.799]]}}, "run_times": ["r²SCAN response to a field in our DFT code, 4 runs (97 to 102 atoms): 29 to 36 s each on one H100."]}